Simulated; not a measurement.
{"material": "amorphous SiO₂/largely crystalline HfO₂ with an oxide layer of 50% C and 50% Gd", "family": "dipole layers between amorphous silica and largely crystalline hafnia", "design": {"dopant": "Gd", "codopant": "C", "share": 50}, "added_cations_1e14_per_cm2": {"C": 3.63, "Gd": 3.63}, "method": "Learned potentials made this structure. NEP89 quenched the two films, and PET-MAD relaxed them, and then, with every mass set to 25 u, melted the middle of the stack at 5000 K, held it at 3200 K for 4.5 ps, cooled it to 1400 K in 9 ps and then to 100 K, and relaxed it. r²SCAN in VASP at 420 eV (PAW, Γ point, dipole correction) then relaxed it for up to 12 steps, towards 0.12 eV/Å. Atoms tagged 0 stayed where the potentials put them, and those tagged 2 moved as one body. A threshold shift is the vacuum step of a blank, which is the same stack with a layer of HfO₂, less this stack's. The learned potential is poor for open 4f shells, so it melted Y in place of Gd, and only the DFT relaxation tells the two apart. There Gd is trivalent, with its 4f electrons held in the core, so their levels are left out of the gap. In trials with C alone, no chain of bonds joined the silica to the hafnia in 12 of 16 cells. The shift of such a cell is that of two separate faces with the oxide between them, and not of a bonded gate stack. About half of the carbon was free CO₂. Our DFT code has no PAW file of Eu, Gd or Yb with 4f in the core, so VASP calculated these cells. The undoped ones are our DFT code's.", "check_against_measurements": "This method missed its check: for six elements, differences between mean shifts were 0.32 V off, where 0.25 was allowed and predicting no change gives 0.44. That supports a large change's direction, and not its size. The other quantities are unchecked. No measured shift was compared for C. Measured with Gd alone, in other stacks: about −0.35 V from a cap of unknown dose, though +0.11 V without the gate's silicon overlayer (Caraveo-Frescas et al., Applied Physics Letters, 2012).", "limits": "There is no silicon channel, gate metal or fixed charge, and the layer was put at the interface by hand. The potentials have no explicit long-range electrostatics. PET-MAD's energies favour large dipoles more than r²SCAN's do, so it probably exaggerates differences between layers. The slab's free faces can set its gap. The melt's height is fixed by an assumed volume for each oxide, which the added thickness mostly repeats.", "note": "This is one small glass. Its step scatters from glass to glass by 0.6 to 1.2 V, depending on the layer, so only the mean of many is a prediction. A state's shares are of its weight inside VASP's PAW spheres, and another division would give other shares.", "zero_of_the_shifts": "The blank only adds HfO₂ to HfO₂, which should shift nothing, yet its vacuum step lies 0.26 ± 0.05 V from that of the stack with no layer, for an unknown cause. So the zero of these shifts is unsure by about that much, and those from the blank were mostly more negative than the measured ones.", "threshold_shift_of_all_cells_V": {"mean": -0.53, "standard_error": 0.09, "cells": 125, "mean_from_the_stack_with_no_layer": -0.276}, "r2SCAN": {"vacuum_step_hafnia_less_silica_eV": -0.45, "slab_gap_eV": 4.368, "highest_filled_state_shares": {"O": 0.94, "Si": 0.0, "Hf": 0.05, "Gd": 0.0, "C": 0.0}, "lowest_empty_state_shares": {"O": 0.47, "Si": 0.49, "Hf": 0.01, "Gd": 0.02, "C": 0.0}, "threshold_shift_V": -0.816, "largest_force_left_eV_per_angstrom": 0.117, "dopants": {"C": {"effective_coordination_number": 2.98, "oxygen_bond_angstrom": 1.288, "share_of_its_oxygens_on_Si": 0.0, "share_of_its_oxygens_on_Hf": 0.5}, "Gd": {"effective_coordination_number": 5.87, "oxygen_bond_angstrom": 2.318, "share_of_its_oxygens_on_Si": 0.18, "share_of_its_oxygens_on_Hf": 0.59}}, "Si_O_Si_bridges": 46, "oxygens_on_one_Si": 4, "O_O_bonds": 0}, "structure_from_the_learned_potentials": {"cell_angstrom": [10.5, 10.5, 30.0], "elements": "O O Si O O O O O O Si Si O Si Si Si O O O Si O O O Si O O O Si Si O O Si O O O Si O Si O O Si O O O O O Si O Si O Si Si O O Si Si Si O O O O O Si O O O O Si Si O O O O Hf O O Hf Hf O O Hf O O O Hf O O O O O O O O O Hf O O O Hf Hf O O Hf O Hf O O Hf O Hf O Hf O O O Hf O Hf Hf O O O O O Hf Hf O Hf Hf Hf Hf O O O O O O Hf O O O O Hf O O O O O Gd O C C O O O Gd C Gd O O O O O O O C Gd", "tags": "0111101110000010111110111110000101101110001000100110001101101110110101012112212111112221121122221122211112222121211112222211211211111122112222221111111111111111111111", "positions_angstrom": [[4.499, 5.243, 8.255], [0.257, 9.021, 10.678], [5.691, 6.267, 13.346], [8.403, 9.313, 12.313], [2.552, 8.324, 11.881], [5.368, 9.921, 8.085], [1.802, 2.834, 12.496], [8.935, 0.545, 10.486], [10.285, 7.246, 13.563], [0.792, 3.009, 8.906], [7.914, 2.068, 6.632], [8.447, 5.785, 8.765], [2.76, 0.124, 5.891], [0.438, 2.083, 6.121], [8.119, 6.656, 10.095], [2.792, 8.955, 5.478], [1.427, 6.239, 15.703], [8.381, 8.279, 9.958], [10.411, 6.092, 12.46], [6.457, 6.399, 10.111], [1.593, 0.414, 11.513], [0.823, 3.657, 5.736], [2.942, 6.742, 11.853], [6.035, 1.024, 10.093], [5.838, 10.172, 12.308], [7.818, 3.185, 10.991], [2.334, 1.844, 11.313], [3.788, 9.513, 8.279], [1.086, 4.467, 8.187], [6.609, 2.054, 5.626], [2.963, 7.455, 6.309], [3.827, 6.274, 10.57], [4.731, 3.863, 6.001], [6.374, 4.96, 12.643], [5.064, 5.532, 9.796], [4.02, 1.155, 5.473], [0.348, 3.015, 13.205], [9.18, 6.158, 11.309], [6.383, 7.627, 12.794], [8.201, 5.135, 7.308], [9.337, 1.757, 5.878], [6.716, 5.608, 6.739], [9.769, 2.154, 12.365], [8.079, 3.522, 7.336], [2.84, 0.066, 7.51], [6.01, 0.874, 8.501], [5.372, 4.065, 10.45], [5.057, 2.26, 6.159], [9.622, 5.495, 6.538], [9.072, 2.138, 10.895], [6.411, 3.671, 11.647], [3.342, 8.028, 7.786], [1.396, 0.926, 5.431], [5.08, 5.308, 6.726], [1.861, 9.434, 10.898], [6.925, 9.162, 13.019], [7.493, 1.018, 7.822], [3.054, 9.576, 9.767], [3.99, 6.404, 13.142], [1.676, 6.366, 6.326], [10.352, 4.605, 13.284], [5.418, 1.052, 11.6], [9.965, 2.927, 9.801], [4.261, 6.503, 5.928], [3.866, 1.418, 11.473], [1.47, 6.016, 11.869], [0.707, 5.04, 6.675], [9.156, 9.436, 10.86], [0.707, 1.94, 7.703], [2.024, 2.573, 9.895], [5.08, 1.998, 7.772], [5.977, 2.327, 12.445], [9.026, 4.683, 23.03], [7.957, 10.282, 18.553], [0.727, 2.846, 19.664], [3.775, 2.096, 24.136], [7.275, 2.097, 24.137], [0.364, 2.89, 17.466], [5.524, 6.045, 24.51], [0.013, 1.004, 20.435], [5.671, 1.542, 19.285], [3.038, 8.181, 17.441], [3.307, 7.832, 19.9], [9.298, 8.724, 18.938], [0.271, 8.819, 22.754], [9.027, 3.241, 24.56], [3.774, 8.818, 22.751], [8.728, 7.125, 19.903], [3.64, 4.775, 18.838], [3.779, 6.097, 22.552], [5.528, 4.814, 20.95], [3.584, 10.32, 18.749], [7.269, 8.817, 22.752], [9.019, 9.931, 23.037], [7.273, 6.099, 22.552], [9.02, 0.797, 24.51], [2.011, 10.458, 20.802], [1.862, 8.956, 18.926], [5.522, 9.935, 23.04], [7.279, 3.568, 22.744], [2.024, 3.238, 24.553], [0.126, 6.008, 20.45], [0.579, 7.937, 20.098], [7.153, 6.256, 16.706], [5.734, 7.157, 19.885], [0.275, 6.099, 22.55], [5.527, 4.685, 23.029], [5.523, 0.8, 24.516], [0.271, 7.342, 24.14], [0.27, 4.77, 18.604], [3.773, 7.343, 24.14], [3.612, 9.048, 14.911], [9.019, 8.487, 24.564], [0.292, 8.131, 17.631], [7.23, 5.761, 20.238], [9.12, 9.958, 20.816], [4.844, 8.395, 18.489], [0.273, 2.095, 24.134], [2.022, 6.043, 24.506], [3.777, 3.567, 22.742], [2.023, 0.796, 24.507], [0.271, 0.848, 22.551], [7.276, 5.218, 18.329], [7.29, 0.728, 20.218], [7.269, 7.342, 24.141], [2.873, 0.451, 15.895], [10.475, 7.74, 15.569], [2.022, 9.93, 23.035], [3.91, 6.01, 20.48], [3.964, 0.853, 20.426], [6.992, 9.495, 14.586], [9.024, 4.865, 20.949], [6.528, 2.06, 16.273], [8.79, 1.982, 20.301], [3.78, 0.848, 22.553], [2.022, 8.486, 24.563], [7.582, 9.914, 16.439], [0.401, 2.579, 14.765], [7.27, 0.848, 22.554], [0.275, 3.568, 22.74], [5.52, 8.49, 24.569], [2.026, 4.682, 23.029], [9.023, 6.045, 24.508], [5.525, 3.243, 24.555], [5.527, 10.133, 20.93], [1.991, 5.288, 20.91], [5.826, 6.127, 14.948], [0.342, 0.793, 16.279], [8.602, 1.404, 16.3], [2.695, 9.787, 15.34], [7.763, 2.411, 16.216], [9.511, 9.581, 15.833], [3.435, 2.828, 19.931], [7.852, 8.048, 17.357], [4.708, 1.185, 17.241], [0.451, 3.486, 18.615], [3.592, 6.937, 15.752], [5.683, 9.751, 17.195], [0.357, 0.019, 18.638], [8.171, 3.592, 16.065], [9.09, 6.248, 15.891], [1.437, 9.443, 15.243], [3.39, 2.915, 17.703], [5.259, 6.927, 17.218], [3.492, 3.5, 18.831], [10.431, 4.536, 15.909]]}, "structure_after_r2SCAN": {"cell_angstrom": [10.5, 10.5, 30.0], "elements": "O O Si O O O O O O Si Si O Si Si Si O O O Si O O O Si O O O Si Si O O Si O O O Si O Si O O Si O O O O O Si O Si O Si Si O O Si Si Si O O O O O Si O O O O Si Si O O O O Hf O O Hf Hf O O Hf O O O Hf O O O O O O O O O Hf O O O Hf Hf O O Hf O Hf O O Hf O Hf O Hf O O O Hf O Hf Hf O O O O O Hf Hf O Hf Hf Hf Hf O O O O O O Hf O O O O Hf O O O O O Gd O C C O O O Gd C Gd O O O O O O O C Gd", "tags": "0111101110000010111110111110000101101110001000100110001101101110110101012112212111112221121122221122211112222121211112222211211211111122112222221111111111111111111111", "positions_angstrom": [[4.499, 5.243, 8.255], [0.2, 9.071, 10.6], [5.592, 6.256, 13.215], [8.288, 9.322, 12.204], [2.466, 8.312, 11.808], [5.368, 9.921, 8.085], [1.731, 2.889, 12.416], [8.883, 0.567, 10.413], [10.218, 7.328, 13.37], [0.792, 3.009, 8.906], [7.914, 2.068, 6.632], [8.447, 5.785, 8.765], [2.76, 0.124, 5.891], [0.438, 2.083, 6.121], [8.059, 6.689, 10.041], [2.792, 8.955, 5.478], [1.208, 6.315, 15.546], [8.328, 8.306, 9.864], [10.341, 6.124, 12.338], [6.41, 6.406, 10.045], [1.567, 0.428, 11.495], [0.823, 3.657, 5.736], [2.856, 6.738, 11.746], [6.009, 1.05, 10.079], [5.714, 10.133, 12.207], [7.766, 3.196, 10.901], [2.3, 1.862, 11.293], [3.788, 9.513, 8.279], [1.086, 4.467, 8.187], [6.609, 2.054, 5.626], [2.963, 7.455, 6.309], [3.771, 6.297, 10.482], [4.731, 3.863, 6.001], [6.324, 4.948, 12.577], [5.027, 5.534, 9.778], [4.02, 1.155, 5.473], [0.272, 3.074, 13.111], [9.097, 6.189, 11.236], [6.288, 7.584, 12.599], [8.201, 5.135, 7.308], [9.337, 1.757, 5.878], [6.716, 5.608, 6.739], [9.703, 2.166, 12.305], [8.079, 3.522, 7.336], [2.84, 0.066, 7.51], [6.01, 0.874, 8.501], [5.307, 4.062, 10.431], [5.057, 2.26, 6.159], [9.622, 5.495, 6.538], [9.021, 2.153, 10.834], [6.372, 3.656, 11.598], [3.342, 8.028, 7.786], [1.396, 0.926, 5.431], [5.08, 5.308, 6.726], [1.806, 9.455, 10.854], [6.804, 9.111, 12.876], [7.493, 1.018, 7.822], [3.03, 9.599, 9.751], [3.898, 6.379, 13.02], [1.676, 6.366, 6.326], [10.254, 4.65, 13.143], [5.368, 1.054, 11.571], [9.956, 2.942, 9.778], [4.261, 6.503, 5.928], [3.833, 1.472, 11.472], [1.395, 6.008, 11.74], [0.707, 5.04, 6.675], [9.092, 9.459, 10.78], [0.707, 1.94, 7.703], [2.032, 2.561, 9.856], [5.08, 1.998, 7.772], [5.98, 2.305, 12.413], [8.765, 4.764, 22.663], [7.771, 10.435, 18.262], [0.485, 2.968, 19.479], [3.514, 2.177, 23.768], [7.014, 2.178, 23.77], [-0.01, 2.892, 17.307], [5.263, 6.126, 24.143], [-0.238, 1.093, 20.122], [5.428, 1.685, 18.978], [2.848, 8.327, 17.179], [3.082, 7.934, 19.609], [9.08, 8.826, 18.672], [0.01, 8.9, 22.387], [8.766, 3.322, 24.192], [3.513, 8.9, 22.384], [8.497, 7.226, 19.627], [3.379, 4.908, 18.446], [3.518, 6.178, 22.185], [5.266, 4.901, 20.594], [3.323, 10.462, 18.433], [7.008, 8.898, 22.385], [8.758, 10.012, 22.67], [7.012, 6.18, 22.185], [8.759, 0.878, 24.142], [1.768, 10.552, 20.479], [1.641, 9.042, 18.655], [5.261, 10.016, 22.673], [7.018, 3.65, 22.376], [1.763, 3.319, 24.186], [-0.127, 6.115, 20.129], [0.341, 8.035, 19.812], [6.956, 6.423, 16.489], [5.498, 7.255, 19.613], [0.014, 6.18, 22.183], [5.266, 4.766, 22.661], [5.262, 0.881, 24.149], [0.01, 7.423, 23.773], [0.011, 4.846, 18.319], [3.512, 7.424, 23.773], [3.429, 9.086, 14.624], [8.758, 8.568, 24.197], [0.104, 8.209, 17.388], [6.985, 5.868, 19.941], [8.865, 10.058, 20.502], [4.633, 8.561, 18.269], [0.012, 2.176, 23.767], [1.762, 6.124, 24.139], [3.516, 3.648, 22.375], [1.762, 0.877, 24.14], [0.01, 0.929, 22.184], [7.079, 5.311, 18.04], [7.041, 0.862, 19.891], [7.008, 7.424, 23.774], [2.67, 0.534, 15.516], [10.291, 7.83, 15.366], [1.762, 10.011, 22.668], [3.66, 6.096, 20.133], [3.717, 0.987, 20.083], [6.81, 9.377, 14.443], [8.773, 4.957, 20.604], [6.311, 2.112, 15.882], [8.556, 2.072, 19.974], [3.52, 0.929, 22.186], [1.762, 8.567, 24.196], [7.381, 10.024, 16.226], [0.322, 2.675, 14.663], [7.009, 0.93, 22.186], [0.014, 3.649, 22.373], [5.259, 8.571, 24.202], [1.766, 4.763, 22.661], [8.762, 6.126, 24.141], [5.264, 3.324, 24.188], [5.262, 10.215, 20.541], [1.745, 5.377, 20.556], [5.705, 6.151, 14.804], [0.164, 0.844, 16.058], [8.393, 1.462, 15.894], [2.501, 9.838, 15.021], [7.553, 2.474, 15.807], [9.304, 9.636, 15.636], [3.17, 2.924, 19.495], [7.66, 8.186, 17.171], [4.462, 1.319, 16.87], [0.16, 3.548, 18.407], [3.386, 6.976, 15.571], [5.486, 9.892, 16.962], [0.128, 0.094, 18.361], [7.954, 3.656, 15.645], [8.867, 6.387, 15.652], [1.244, 9.468, 14.973], [3.056, 3.067, 17.267], [5.086, 7.11, 17.005], [3.204, 3.63, 18.41], [10.214, 4.629, 15.781]]}, "run_times": ["melt and quench of 2 cells with the learned potential PET-MAD, 64 runs (166 atoms): 3,452 to 7,091 s each on 4 vCPUs (AMD EPYC).", "r²SCAN relaxation in VASP, 126 runs (166 atoms): 1,033 to 8,499 s each on 16 vCPUs (AMD EPYC, Intel Xeon).", "HSE06 single point in VASP, 4 runs (166 atoms): 1,476 to 3,916 s each on 16 vCPUs (AMD EPYC)."]}